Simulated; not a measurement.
{"material": "amorphous In₀.₈Mg₀.₂O₁.₄ on monolayer WSe₂", "family": "amorphous insulators on monolayer channels", "design": {"channel": "WSe2", "host": "In", "guest": "Mg", "share": 0.2, "nitrogen": 0}, "what": "one cell of amorphous In₀.₈Mg₀.₂O₁.₄", "formula": "In40Mg10O70", "method": "Quenched from the melt with the learned potential PET-MAD, which also gave the vibrations, and relaxed with its cell in r²SCAN (our DFT code). The gap with vibrations is from one snapshot, so its difference from the gap at rest is noisy. A gap is at Γ. It passes over one filled level for every 20 anions, and up to as many empty ones that are spread over fewer than ten atoms. The optical permittivity is from r²SCAN in VASP.", "check_against_measurements": {"summary": "This method failed its check, against 20 barriers for holes by photoemission on MoS₂ and WS₂ of one or more layers. A change of insulator was 1.31 eV off (root mean square), where 0.5 was allowed and predicting no change gives 1.28. The values were 1.0 eV off, and the worst, one each of TiO₂ and ZnO, 2.5 eV. Three changes of channel on silica were 0.95 eV off, against 0.57. Six conduction edges by internal photoemission were from 0.4 eV too low to 1.4 eV too high. These figures are from before hydrogen was tethered to the anions in the melt. The channel's gap, which the barrier for electrons subtracts, is unchecked, as are the density, the permittivity and the bonds.", "properties": {}}, "caveats": ["By our own rule, a cell is partly crystallised if its cations' strongest Bragg peak is over half a perfect crystal's. Glassy ones have 0.15 to 0.4 of it, and some lie between.", "The hybrid's gaps of these glasses can miss those of real films by about 2 eV either way. Silica's is 9.9 eV against a measured 8.9 (Afanas'ev and Stesmans, 2000)."], "quench_ps": 13.8, "partly_crystallised": false, "density_g_cm3": 6.046, "optical_permittivity_zz": 4.167, "gap_ev": {"r2scan": 1.455, "hse06": 2.407, "dielectric_dependent_pbe0": 3.037, "dielectric_dependent_pbe0_with_vibrations": 2.923}, "cations": {"In": {"anions_around": 5.525, "median_bond_angstrom": 2.176}, "Mg": {"anions_around": 4.5, "median_bond_angstrom": 2.021}}, "largest_force_left_ev_angstrom": 0.013, "structure_from_learned_potential": {"lattice_angstrom": [[11.804, 0.0, 0.0], [0.0, 11.804, 0.0], [0.0, 0.0, 11.804]], "sites_fractional": [["O", 0.2057, 0.3281, 0.499], ["O", 0.1008, 0.7563, 0.6234], ["O", 0.8718, 0.0436, 0.929], ["O", 0.3347, 0.6186, 0.6666], ["O", 0.7382, 0.9136, 0.2056], ["O", 0.1355, 0.2672, 0.9148], ["O", 0.1831, 0.9297, 0.7863], ["In", 0.4165, 0.4902, 0.1076], ["Mg", 0.0944, 0.3925, 0.7942], ["Mg", 0.2304, 0.3113, 0.3309], ["O", 0.6114, 0.5802, 0.6001], ["O", 0.2376, 0.8552, 0.069], ["O", 0.5494, 0.4875, 0.8025], ["O", 0.0351, 0.5017, 0.9132], ["In", 0.9493, 0.5913, 0.5417], ["O", 0.8842, 0.2748, 0.8753], ["In", 0.1795, 0.7491, 0.4675], ["In", 0.3124, 0.2888, 0.8885], ["Mg", 0.2905, 0.0512, 0.7758], ["Mg", 0.1808, 0.5736, 0.9881], ["O", 0.9674, 0.8118, 0.1972], ["In", 0.7044, 0.6071, 0.7579], ["In", 0.5805, 0.3884, 0.6495], ["In", 0.9843, 0.5352, 0.2659], ["In", 0.5411, 0.8958, 0.7906], ["Mg", 0.6445, 0.1174, 0.669], ["In", 0.541, 0.7278, 0.283], ["O", 0.4893, 0.9285, 0.9626], ["O", 0.079, 0.5213, 0.6572], ["In", 0.7202, 0.8405, 0.5607], ["In", 0.3932, 0.5695, 0.8204], ["In", 0.4548, 0.9326, 0.5286], ["O", 0.5831, 0.7108, 0.04], ["O", 0.2725, 0.4233, 0.7787], ["Mg", 0.1265, 0.7787, 0.1805], ["Mg", 0.6734, 0.3325, 0.2032], ["In", 0.2834, 0.7914, 0.7249], ["O", 0.1756, 0.699, 0.8688], ["O", 0.1329, 0.6088, 0.1552], ["O", 0.7882, 0.8308, 0.9907], ["In", 0.4509, 0.6528, 0.5343], ["O", 0.7819, 0.1757, 0.5813], ["In", 0.8852, 0.4153, 0.9918], ["O", 0.2324, 0.7965, 0.3068], ["O", 0.9699, 0.2075, 0.438], ["In", 0.2416, 0.48, 0.5947], ["O", 0.3354, 0.4327, 0.2604], ["O", 0.8733, 0.4848, 0.4121], ["O", 0.9754, 0.2831, 0.0828], ["In", 0.6333, 0.8819, 0.0667], ["In", 0.2617, 0.5996, 0.2795], ["O", 0.4883, 0.8621, 0.188], ["In", 0.6998, 0.5647, 0.4303], ["In", 0.8389, 0.296, 0.7078], ["O", 0.3154, 0.1097, 0.9328], ["O", 0.5853, 0.1916, 0.241], ["O", 0.2725, 0.4134, 0.026], ["O", 0.6494, 0.3984, 0.3711], ["In", 0.8332, 0.8035, 0.3136], ["O", 0.256, 0.1791, 0.6794], ["O", 0.6727, 0.2743, 0.7908], ["In", 0.0017, 0.1597, 0.9475], ["In", 0.0248, 0.646, 0.7901], ["O", 0.0718, 0.0025, 0.0116], ["O", 0.9785, 0.8218, 0.8393], ["O", 0.8002, 0.9396, 0.424], ["O", 0.0114, 0.2944, 0.6886], ["In", 0.981, 0.2174, 0.2558], ["In", 0.803, 0.3148, 0.4473], ["O", 0.9045, 0.0711, 0.1928], ["O", 0.4266, 0.7533, 0.8297], ["O", 0.6705, 0.027, 0.8134], ["O", 0.7109, 0.6697, 0.2645], ["O", 0.4003, 0.9559, 0.7031], ["In", 0.4772, 0.1027, 0.0255], ["O", 0.5287, 0.221, 0.6151], ["O", 0.6075, 0.9673, 0.6058], ["In", 0.7346, 0.1584, 0.9252], ["O", 0.0396, 0.6501, 0.3957], ["In", 0.4056, 0.7718, 0.0294], ["O", 0.4233, 0.4209, 0.5568], ["O", 0.8627, 0.5206, 0.1366], ["In", 0.0356, 0.9065, 0.6869], ["O", 0.0596, 0.0331, 0.5668], ["O", 0.733, 0.3018, 0.0409], ["O", 0.682, 0.7845, 0.7453], ["Mg", 0.1288, 0.8575, 0.9258], ["O", 0.748, 0.525, 0.9195], ["In", 0.9027, 0.9336, 0.0839], ["O", 0.8729, 0.6189, 0.7019], ["O", 0.1659, 0.188, 0.2027], ["In", 0.7117, 0.6051, 0.0879], ["O", 0.5883, 0.4615, 0.1119], ["In", 0.1412, 0.3351, 0.0988], ["O", 0.8073, 0.7066, 0.4759], ["O", 0.3329, 0.8019, 0.5477], ["O", 0.5165, 0.5803, 0.3847], ["O", 0.4747, 0.2765, 0.9635], ["O", 0.7544, 0.4061, 0.5991], ["O", 0.4022, 0.6527, 0.1899], ["O", 0.3521, 0.6031, 0.9844], ["In", 0.8096, 0.8975, 0.8272], ["In", 0.4721, 0.4065, 0.3801], ["In", 0.8916, 0.0545, 0.513], ["In", 0.2216, 0.052, 0.0834], ["O", 0.395, 0.0067, 0.3903], ["In", 0.3668, 0.2404, 0.5596], ["O", 0.3835, 0.2512, 0.383], ["O", 0.5574, 0.7887, 0.4608], ["Mg", 0.3507, 0.914, 0.262], ["O", 0.8058, 0.2564, 0.2817], ["O", 0.6501, 0.0685, 0.0558], ["Mg", 0.4489, 0.1292, 0.2998], ["In", 0.1022, 0.2052, 0.5749], ["In", 0.6167, 0.3857, 0.9358], ["O", 0.2737, 0.5919, 0.4525], ["O", 0.373, 0.0623, 0.1658], ["In", 0.729, 0.0918, 0.2263], ["O", 0.8604, 0.9309, 0.655], ["O", 0.0846, 0.3867, 0.2665]]}, "structure_after_r2scan": {"lattice_angstrom": [[11.871, -0.261, 0.129], [-0.261, 11.784, 0.112], [0.129, 0.112, 11.702]], "sites_fractional": [["O", 0.212, 0.3256, 0.5001], ["O", 0.0693, 0.7491, 0.597], ["O", 0.8681, 0.0366, 0.927], ["O", 0.3404, 0.6157, 0.6705], ["O", 0.7489, 0.9286, 0.1987], ["O", 0.1362, 0.2641, 0.9269], ["O", 0.1798, 0.9219, 0.77], ["In", 0.4167, 0.5012, 0.1125], ["Mg", 0.0957, 0.3855, 0.8037], ["Mg", 0.2361, 0.3034, 0.3307], ["O", 0.616, 0.5758, 0.5958], ["O", 0.2279, 0.85, 0.0568], ["O", 0.5471, 0.4818, 0.8049], ["O", 0.034, 0.5043, 0.9109], ["In", 0.9585, 0.6003, 0.5324], ["O", 0.8906, 0.2748, 0.884], ["In", 0.1875, 0.753, 0.4618], ["In", 0.3145, 0.2734, 0.8809], ["Mg", 0.2905, 0.0435, 0.7743], ["Mg", 0.1611, 0.5972, 0.9851], ["O", 0.9645, 0.8184, 0.1978], ["In", 0.7067, 0.6027, 0.7522], ["In", 0.5843, 0.388, 0.6488], ["In", 0.9789, 0.532, 0.254], ["In", 0.5441, 0.8899, 0.7954], ["Mg", 0.6455, 0.119, 0.6722], ["In", 0.5318, 0.7192, 0.2699], ["O", 0.4852, 0.9192, 0.9694], ["O", 0.0807, 0.5191, 0.6532], ["In", 0.7193, 0.8399, 0.5609], ["In", 0.3909, 0.5575, 0.8254], ["In", 0.4621, 0.9301, 0.5328], ["O", 0.5628, 0.7064, 0.0725], ["O", 0.2704, 0.4169, 0.781], ["Mg", 0.1238, 0.7819, 0.1873], ["Mg", 0.6788, 0.3443, 0.2042], ["In", 0.2926, 0.7876, 0.731], ["O", 0.1711, 0.7053, 0.8553], ["O", 0.1201, 0.6155, 0.1478], ["O", 0.7732, 0.8115, 0.998], ["In", 0.4536, 0.6471, 0.5328], ["O", 0.7861, 0.1787, 0.5838], ["In", 0.8811, 0.4196, 0.9934], ["O", 0.218, 0.8344, 0.309], ["O", 0.9747, 0.2124, 0.4371], ["In", 0.2429, 0.4778, 0.5961], ["O", 0.3415, 0.4311, 0.2652], ["O", 0.8756, 0.4902, 0.4067], ["O", 0.9853, 0.3164, 0.0965], ["In", 0.6251, 0.8844, 0.0773], ["In", 0.2308, 0.5683, 0.2862], ["O", 0.4948, 0.8754, 0.2108], ["In", 0.7045, 0.5706, 0.4233], ["In", 0.8459, 0.2996, 0.7107], ["O", 0.3081, 0.0954, 0.9335], ["O", 0.5917, 0.1989, 0.2426], ["O", 0.3182, 0.3685, 0.0366], ["O", 0.6535, 0.4016, 0.3717], ["In", 0.8275, 0.8124, 0.3127], ["O", 0.2611, 0.1802, 0.6887], ["O", 0.6822, 0.2732, 0.7912], ["In", 0.992, 0.1633, 0.9783], ["In", 0.0222, 0.6414, 0.7795], ["O", 0.0687, 0.9998, 0.0108], ["O", 0.9714, 0.8152, 0.8376], ["O", 0.7996, 0.9468, 0.4224], ["O", 0.0163, 0.2876, 0.6945], ["In", 0.9835, 0.2222, 0.2569], ["In", 0.8021, 0.3184, 0.4489], ["O", 0.9064, 0.0996, 0.1488], ["O", 0.4296, 0.7434, 0.8389], ["O", 0.6716, 0.0214, 0.8167], ["O", 0.7103, 0.6792, 0.2597], ["O", 0.4051, 0.9499, 0.7124], ["In", 0.4705, 0.094, 0.0187], ["O", 0.5323, 0.2202, 0.6156], ["O", 0.6123, 0.967, 0.6099], ["In", 0.7355, 0.1564, 0.9236], ["O", 0.0633, 0.6364, 0.3786], ["In", 0.3874, 0.7665, 0.0301], ["O", 0.427, 0.4195, 0.5579], ["O", 0.851, 0.5249, 0.1351], ["In", 0.032, 0.8988, 0.6775], ["O", 0.0595, 0.0345, 0.5631], ["O", 0.7323, 0.302, 0.0431], ["O", 0.6813, 0.779, 0.7472], ["Mg", 0.1209, 0.8611, 0.9184], ["O", 0.7465, 0.5297, 0.9177], ["In", 0.8988, 0.9313, 0.0799], ["O", 0.8732, 0.6118, 0.6943], ["O", 0.1597, 0.1898, 0.2049], ["In", 0.7171, 0.6248, 0.0759], ["O", 0.585, 0.4631, 0.1072], ["In", 0.1586, 0.3426, 0.0962], ["O", 0.8142, 0.7115, 0.4721], ["O", 0.3301, 0.8037, 0.5526], ["O", 0.5224, 0.5803, 0.3805], ["O", 0.4861, 0.2499, 0.9287], ["O", 0.7605, 0.407, 0.601], ["O", 0.371, 0.6584, 0.1971], ["O", 0.3287, 0.5922, 0.9867], ["In", 0.8078, 0.8916, 0.8295], ["In", 0.4765, 0.4069, 0.3785], ["In", 0.8914, 0.0588, 0.5164], ["In", 0.2161, 0.0459, 0.0893], ["O", 0.3989, 0.0182, 0.4057], ["In", 0.3717, 0.2368, 0.5601], ["O", 0.3865, 0.2502, 0.3832], ["O", 0.5586, 0.7873, 0.4686], ["Mg", 0.3552, 0.924, 0.2784], ["O", 0.8108, 0.2598, 0.2833], ["O", 0.6421, 0.0687, 0.055], ["Mg", 0.4541, 0.1337, 0.2995], ["In", 0.1058, 0.2038, 0.579], ["In", 0.6134, 0.3808, 0.9399], ["O", 0.281, 0.5958, 0.4535], ["O", 0.3681, 0.0639, 0.1696], ["In", 0.7311, 0.106, 0.2124], ["O", 0.8591, 0.9292, 0.6546], ["O", 0.112, 0.4097, 0.2676]]}, "run_times": ["r²SCAN and HSE06 on the channel in our DFT code, 2 runs (3 to 12 atoms): 24 to 45 s each on 16 vCPUs (AMD EPYC, Intel Xeon).", "melt, quench and vibrations of the glass with PET-MAD, 6 runs (120 atoms): 2,416 to 3,695 s each on 4 vCPUs (AMD EPYC).", "r²SCAN relaxation of the glass in our DFT code, 6 runs (120 atoms): 203 to 522 s each on 16 vCPUs (AMD EPYC).", "levels of the glass in our DFT code, once with HSE06 and twice with dielectric-dependent PBE0, 6 runs (120 atoms): 329 to 524 s each on 16 vCPUs (AMD EPYC).", "melt and quench of the film with PET-MAD, 16 runs (156 atoms): 2,394 to 3,899 s each on 4 vCPUs (AMD EPYC).", "relaxation of the sheet on the film with PET-MAD and D3, 16 runs (192 atoms): 492 to 819 s each on 4 vCPUs (AMD EPYC).", "r²SCAN+rVV10 relaxation of the stack in our DFT code, 16 runs (192 atoms): 117 to 301 s each on 16 vCPUs (AMD EPYC, Intel Xeon)."]}